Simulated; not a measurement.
{"formula": "YPo", "space_group": "Fm-3m", "property": "optical response and colour of a metal", "method": {"name": "r²SCAN+rVV10", "program": "dft", "known_error": "In our tests on 21 metals, its reflectance near 633 nm missed the measured one by 4 percentage points in the median, but by 19 to 28 in copper, TiN and AuAl₂, and in an earlier test by 38 in VN."}, "notes": ["The spectrum is that of independent particles, without local fields or spin–orbit coupling. The free electrons' damping isn't calculated, but taken as 0.1 eV. The transitions between bands are smeared by 0.1 eV, and their lifetimes, which would smooth peaks and dips, are left out.", "A reflectance is a flat surface's at normal incidence, and the colour is that of its mirror reflection in daylight. They and ε are means over polarisations. The film is free-standing and has that mean ε, and the sunlight is AM1.5G. The sphere is far smaller than the wavelength, and a value for a range is a mean over photon energy. The dip is the lowest clear local minimum from 390 to 750 nm, and its place is only rough.", "The lowest plasmon is taken as the first energy at which ε₁ rises through zero with an ε₂ under 2, or under 5 if that zero is sharp. The strongest peak of energy loss can lie far higher. Over 8 eV ε₁ often grazes zero, so the plasmon can be many eV wide, and another zero could have counted. Its energy hasn't been tested against measurement.", "The remaining notes are on the crystal's structure and ground state.", "A real form can lie above another if it is made at high pressure or temperature. DFT can also misrank two forms, as r²SCAN puts rutile above anatase, and hcp Co above bcc.", "One compound that might be among its lowest competing phases, Y₈Po₃ (structure by analogy, space group C2/m, with 44 atoms in its primitive cell), went uncalculated, so the energy above the hull may be too low.", "Nearly all the compounds of Po from which the hull is built are copies of like elements' compounds, so a missing competing phase is likelier than usual."], "values": {"unscreened_plasma_energy_of_free_electrons_eV": 5.38, "lowest_plasmon_eV": 13.11, "interband_onset_eV": null, "reflectance_percent": {"450 nm": 20, "550 nm": 14, "633 nm": 36, "650 nm": 39}, "permittivity_at_633_nm": {"ε1": -1.2, "ε2": 3.4}, "dip_in_reflectance": {"wavelength_nm": 520, "reflectance_percent": 12}, "interband_ε2": {"0.5 eV": 9.1, "0.75 eV": 5.2, "1 eV": 4.3, "1.25 eV": 3.7, "1.5 eV": 3.8, "2 eV": 2.9, "3 eV": 4.5, "5 eV": 11}, "plasmonic_quality_−ε1/ε2_at_633_nm": 0.36, "colour_CIELAB": {"L*": 50, "a*": 27, "b*": -1, "C*": 27}, "sunlight_absorbed_by_an_opaque_piece_percent": 48, "daylight_through_a_10_nm_film_percent": 75, "absorption_of_a_small_sphere_in_water_um2_per_um3": {"400 to 700 nm": 21, "700 to 1350 nm": 18}, "mean_interband_ε2_from_800_to_2500_nm": 4.8}, "structure": {"cell": {"a": 6.304}, "sites": [["Y", "4a", 0, 0, 0], ["Po", "4b", 0.5, 0.5, 0.5]], "relaxed_in": "r²SCAN+rVV10", "starting_structure": "a measured one from the Crystallography Open Database"}, "ground_state": {"method": "r²SCAN+rVV10", "program": "dft", "energy_above_hull_meV_per_atom": 79, "magnetic_order": "none"}, "notes_on_the_results": {"notes": ["The mean ε₁ first rises through zero at 2.10 eV, but with an ε₂ of 2.9 that is too damped to count as a plasmon. With such a loss a zero counts only if its width is under a fifth of its energy, and this one's width is 0.68 eV. The lowest zero that is sharp, or has little loss, is the plasmon at 13.11 eV.", "Up to 8 eV, the mean ε₂ of the transitions between bands has a local peak of 11 at 5.2 eV. It is already over 1 at 0.3 eV, the lowest energy that is looked at, so no onset is given. A clear window, in which it stays under 1 just above the plasmon, is looked for only where the plasmon lies under 5 eV.", "Between 0.5 and 5 eV, a small sphere of it in water absorbs with its most prominent peak at 1.84 eV, where its cross-section for each volume is 45 μm² per μm³ and ε is −2.2 + 3.9i. The sphere's plasmon needs ε₁ near −3.5 and a small ε₂.", "The remaining notes are on the crystal's structure and ground state.", "The crystal lies 79 meV per atom above another structure of this formula, one built by analogy with a form of YTe, in space group P-6m2."]}, "run_times": {"this_property": ["r²SCAN+rVV10 single point with independent-particle optics (2 atoms, 1,024 k-points, 23 empty bands): 29 s on 4 vCPUs (AMD EPYC)."]}}